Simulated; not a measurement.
{"formula": "LuVO4", "space_group": "I4_1/a", "property": "point defect", "of": {"defect": "interstitial O"}, "method": {"name": "HSE06 supercell at one k-point, with the atoms held where r²SCAN left them after a search in PBEsol, and corrected for its size", "program": "VASP 6.6.1, with our DFT code for the band gap and the permittivities, and pydefect 0.10.1 for the correction", "known_error": "This sort of defect wasn't checked systematically, but donors' levels deeper than 0.1 eV were 0.3 eV from measured ones on average, and anion vacancies' 0.5 eV."}, "notes": ["Charges from +2 to −2 were calculated, in a supercell of 60 atoms whose images lie 9.6 Å apart. There, at one mean-value k-point, away from Γ, VASP relaxed 16 defect structures with PBEsol, and then, with r²SCAN, the best at each charge that the defect held. A relaxation stops, often at its first step in the second functional, once it is predicted to gain under 4 meV more in the first or 8 meV in the second, and that gain is counted. One that runs out of steps may have up to 50 meV left. The size correction (after Kumagai and Oba) uses a static permittivity of 12.2 to 17.7 by axis.", "VASP then ran HSE06 on six of the defect's structures and on the perfect cell, with the atoms held. Those are the states that were stable in r²SCAN or might become so, and the hybrid hasn't tested any other charge. The valence-band top is the perfect cell's highest level, moved by r²SCAN's step from its k-point to the true top, and the gap of 4.2 eV is HSE06's by our DFT code.", "Each charge's spin was chosen at a k-point that splits degenerate levels, and in PBEsol unless another came close there, so a higher one may be the true one. Only its likeliest places were calculated, so a lower one may have been missed. Only the nearest neighbours are listed, so longer bonds may be left out.", "In such a compound of V, HSE06's gap may be too wide as well as too narrow, and the levels' depths err with it.", "The remaining notes are on the crystal's structure and ground state.", "A real form can lie above another if it is made at high pressure or temperature. DFT can also misrank two forms, as r²SCAN puts rutile above anatase, and hcp Co above bcc.", "In our tests on thirteen oxides of pentavalent V, the gap in r²SCAN was from 13% narrower than the measured one to 30% wider, and more often wider."], "caution": "Some of these results are doubtful; see the notes after them.", "values": {"host_band_gap_eV": 4.17, "stable_charges": [2, 1, 0, -2], "transition_levels": [{"charges": "+2/+1", "above_valence_band_eV": 0.76, "below_conduction_band_eV": 3.41}, {"charges": "+1/0", "above_valence_band_eV": 1.14, "below_conduction_band_eV": 3.04}, {"charges": "0/-2", "above_valence_band_eV": 2.98, "below_conduction_band_eV": 1.2}]}, "structure": {"origin_choice": 2, "cell": {"a": 4.97, "c": 10.991}, "sites": [["Lu", "4a", 0, 0.25, 0.125], ["V", "4b", 0, 0.25, 0.625], ["O", "16f", 0.1502, 0.006, 0.2938]], "relaxed_in": "r²SCAN", "starting_structure": "a calculated one from the Materials Project"}, "ground_state": {"method": "r²SCAN", "program": "our DFT code", "energy_above_hull_meV_per_atom": 21, "magnetic_order": "none"}, "notes_on_the_results": {"notes": ["As the Fermi level rises through the gap, the defect's charge goes from +2 to +1, then 0, then −2. (+2/+1) lies 0.76 eV above the valence-band top and 3.41 eV below the conduction-band bottom. (+1/0) lies 1.14 eV above the valence-band top and 3.04 eV below the conduction-band bottom. (0/−2) lies 2.98 eV above the valence-band top and 1.20 eV below the conduction-band bottom. It takes more than one electron at once (negative U), and there the charge −1 lies 0.28 eV higher.", "Counting from the valence-band top, the study from r²SCAN's energies, in the same gap, has (+2/+1) at 0.61 eV; (+1/0) at 1.16 eV; (0/−2) at 2.77 eV.", "At a charge of −2, it has 2 V at 1.95 to 2.00 Å, 3 O at 2.27 to 2.33 Å and 2 Lu at 2.30 to 2.53 Å. At a charge of 0, it has 1 O at 1.48 Å. At a charge of +1, with one unpaired electron and 74% of the atoms' spin on two O, it has 1 O at 1.34 Å. At a charge of +2, it has 2 O at 1.36 to 1.63 Å, and one V atom has moved 0.7 Å away from it.", "At a charge of 0, HSE06 leaves a force of 1.6 eV/Å, net of any in the perfect cell, on an atom, so that state might gain up to some tenths of an eV by relaxing.", "The remaining notes are on the crystal's structure and ground state.", "The crystal's relaxation began in space group C2/c with 12 atoms in the primitive cell, and ended within 0.03 Å of the higher symmetry of space group I4_1/a.", "The crystal lies 21 meV per atom above another structure of this formula, a measured one (COD 9013518) in space group I4_1/amd."]}, "run_times": {"this_property": ["Our DFT code, r²SCAN single point (12 atoms, 75 k-points): 6 s on 4 vCPUs (AMD EPYC).", "Our DFT code, HSE06 single point with band energies (12 atoms, 75 k-points, bands at 2 k-points): 39 s on 16 vCPUs (AMD EPYC).", "Our DFT code, r²SCAN single point with band energies (12 atoms, 128 k-points, bands at 4 k-points): 9 s on 4 vCPUs (AMD EPYC).", "Our DFT code, r²SCAN DFPT Γ-point phonons, permittivity and Born charges with their ground state (12 atoms, 128 k-points, further k-points of its own for the field's response): 24 s on 16 vCPUs (AMD EPYC).", "pydefect, finite-size charge corrections, 29 runs: 2 to 4 s each on 4 vCPUs, summing to 66 s.", "Its runs, timed or not, include those on the perfect crystal, and the semilocal search for the defect's structures."]}}